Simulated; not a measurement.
{"formula": "Ti6BAs2", "space_group": "P-62m", "property": "electric field gradients and quadrupole couplings", "method": {"name": "r²SCAN", "program": "dft", "known_error": "In our tests on 74 crystals, 83 quadrupole couplings of various elements lay typically 10% from the measured ones, and within 25% four times in five, though small ones can be far off."}, "notes": ["The gradients are for atoms at rest. Vzz is the tensor's principal value of largest size. A coupling is the size of eQVzz/h, for the isotope's tabulated quadrupole moment Q (Stone, IAEA, INDC(NDS)-0833, 2021). A site's number counts its element's sites in the structure's order."], "caution": "Some of these results are doubtful; see the notes after them.", "values": {"sites": {"Ti1": {"Vzz_1e21_V_per_m2": -3.32, "asymmetry": 0.78, "isotope": "49Ti", "quadrupole_coupling_size_MHz": 19.8, "highest_NQR_line_MHz": 3.97}, "Ti2": {"Vzz_1e21_V_per_m2": 1.57, "asymmetry": 0.47, "isotope": "49Ti", "quadrupole_coupling_size_MHz": 9.4, "highest_NQR_line_MHz": 1.97}, "B": {"Vzz_1e21_V_per_m2": -0.77, "asymmetry": 0.0, "isotope": "11B", "quadrupole_coupling_size_MHz": 0.756, "highest_NQR_line_MHz": 0.378}, "As": {"Vzz_1e21_V_per_m2": 0.76, "asymmetry": 0.0, "Vzz_axis": "along c", "isotope": "75As", "quadrupole_coupling_size_MHz": 5.74, "highest_NQR_line_MHz": 2.87}}}, "structure": {"cell": {"a": 6.692, "c": 3.43}, "sites": [["Ti", "3f", 0.397, 0, 0], ["Ti", "3g", 0.7653, 0, 0.5], ["B", "1a", 0, 0, 0], ["As", "2d", "1/3", "2/3", 0.5]], "relaxed_in": "r²SCAN", "starting_structure": "a calculated one from the Open Quantum Materials Database"}, "ground_state": {"method": "r²SCAN", "program": "dft", "energy_above_hull_meV_per_atom": 0, "magnetic_order": "none"}, "notes_on_the_results": {"notes": ["By Löwdin's projections, As's p orbital along the axis of Vzz holds 1.32 electrons, and the two across it 1.34 each on average. These counts move charge from anions to cations, so they compare only between sites with like neighbours, and to about 0.03 electron. In our tests an imbalance of under 0.2 electron followed the gradient poorly.", "At Ti1, Ti2 and B, a coarser mesh of k-points may change the gradient by up to a quarter, or by 0.04 × 10²¹ V/m² where it is small."]}, "run_times": {"this_property": ["r²SCAN single point with electric field gradients (9 atoms, 3,456 k-points): 18 s on 16 vCPUs (AMD EPYC).", "r²SCAN single point with electric field gradients (9 atoms, 1,900 k-points): 36 s on 4 vCPUs (AMD EPYC).", "r²SCAN single point (9 atoms, 896 k-points): 35 s on 4 vCPUs (AMD EPYC).", "Together these used 9.5 vCPU-minutes."]}}